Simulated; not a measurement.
{"formula": "AgAu5Sn6", "space_group": "C2/m", "property": "Mössbauer parameters", "of": {"nucleus": "197Au"}, "method": {"name": "r²SCAN", "program": "dft", "known_error": "Those of linear gold(I) were 11 to 38% too small, and those of square-planar gold(III) up to 1.9 mm/s off, most of all where the measured one is near zero."}, "notes": ["Spin–orbit coupling is left out, which can move the gradients at and beside Au and Sn. In our tests it moved some heavy elements' by next to nothing, and Bi's in Bi₂Se₃ by over half.", "The line was fitted to shifts from −1.47 to +2.45 mm/s, so one outside that range may be further off."], "caution": "Some of these results are doubtful; see the notes after them.", "values": {"sites": {"Au1": {"isomer_shift_mm_per_s": null, "quadrupole_splitting_mm_per_s": -1.34, "Vzz_1e21_V_per_m2": -12.4, "asymmetry": 0.34, "Vzz_axis": "at 52° to its shortest bond (to Sn)"}, "Au2": {"isomer_shift_mm_per_s": null, "quadrupole_splitting_mm_per_s": -1.41, "Vzz_1e21_V_per_m2": -13.1, "asymmetry": 0.3, "Vzz_axis": "at 41° to its shortest bond (to Sn)"}, "Au3": {"isomer_shift_mm_per_s": null, "quadrupole_splitting_mm_per_s": -1.57, "Vzz_1e21_V_per_m2": -14.4, "asymmetry": 0.43, "Vzz_axis": "at 43° to its shortest bond (to Sn)"}}}, "structure": {"cell": {"a": 7.968, "b": 11.078, "c": 6.378, "beta": 105.56}, "sites": [["Ag", "2a", 0, 0, 0], ["Au", "2d", 0, 0.5, 0.5], ["Au", "4g", 0, 0.3178, 0], ["Au", "4h", 0, 0.1462, 0.5], ["Sn", "4i", 0.271, 0, 0.7706], ["Sn", "8j", 0.2364, 0.3268, 0.732]], "relaxed_in": "r²SCAN", "starting_structure": "a calculated one from the Alexandria database"}, "ground_state": {"method": "r²SCAN", "program": "dft", "energy_above_hull_meV_per_atom": 81, "magnetic_order": "none"}, "notes_on_the_results": {"notes": ["The parameters are for atoms at rest. Velocities are for the γ ray of 77.3 keV. The splitting has the sign of eQVzz, for the ground level's tabulated quadrupole moment Q of +547 mb (Stone, IAEA, INDC(NDS)-0833, 2021). A site's number counts its element's sites in the structure's order.", "At Au1 the isomer shift comes out as +4.74 mm/s.", "At Au2 the isomer shift comes out as +4.53 mm/s.", "At Au2, a coarser mesh of k-points changes the quadrupole splitting by 0.08 mm/s.", "At Au3 the isomer shift comes out as +3.91 mm/s.", "At Au3, a coarser mesh of k-points changes the quadrupole splitting by 0.09 mm/s.", "By Löwdin's projections in the DFT code, Au1's d orbitals hold 9.61 electrons, and dxy + dx²−y² − (dxz + dyz)/2 − dz² is +0.04, with z along the axis of Vzz; Au2's d orbitals hold 9.63 electrons, and dxy + dx²−y² − (dxz + dyz)/2 − dz² is +0.05, with z along the axis of Vzz; Au3's d orbitals hold 9.64 electrons, and dxy + dx²−y² − (dxz + dyz)/2 − dz² is +0.05, with z along the axis of Vzz. These counts move charge from anions to cations, so they compare only between sites with like neighbours, and to about 0.03 electron. A positive imbalance makes Vzz more positive, but uneven p orbitals, which aren't counted, often outweigh it.", "The isomer shift is against a source in Pt, from the density at the nucleus by a straight line that is fitted to the measured shifts of 12 sites. It misses those by nearly a fifth of their range, so the shift isn't given as a value."]}, "run_times": {"this_property": ["r²SCAN single point with electric field gradients (12 atoms, 720 k-points): 46 s on 16 vCPUs (Intel Xeon).", "r²SCAN single point with electric field gradients on a coarser k-mesh as a check (12 atoms, 392 k-points): 2.5 min on 4 vCPUs (Intel Xeon).", "r²SCAN single point (12 atoms, 392 k-points): 20 s on 16 vCPUs (Intel Xeon).", "Together these used 27 vCPU-minutes."]}}